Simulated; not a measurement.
{"formula": "ScRhPtCu", "space_group": "Pmmm", "property": "orbital make-up of the electronic states", "method": {"name": "r²SCAN, with Löwdin's projections of the states", "program": "our DFT code", "known_error": "In our tests on 61 crystals, our DFT code and VASP agreed within 0.05 eV on a centre and 1 point on a share nine times in ten, but another choice of orbitals often changes a share by 10 to 60% of itself, and typically moves a centre by 0.1 eV, or by 0.3 for an early metal's d and 0.7 for a metal's p."}, "notes": ["Our DFT code projects the states on free atoms' orbitals, made orthogonal by Löwdin's method, and our own script averages over energy, so counts and shares are approximate.", "A shell's centre is the mean energy of the middle 80% of its filled states, over all its element's atoms, and its marks are the means around their 10% and 90% points. Its count includes its share of the bonds, so a formally empty shell has one too.", "Energies are from the Fermi level, and states are counted down to −12 eV, or −17 for Sc 3d. A shell may have gaps between its marks, so its centre is a mean and needn't be a level. Weight in a distant band can pull a mark far out, and the centre too.", "Densities of states are of both spins, and are converged to about 5%, except beside narrow peaks and in dips. Those at the Fermi level are averaged over about 0.1 eV, so beside a steep edge they take in its tail.", "The rest of the states lies in shells that aren't named, such as most elements' outer s, or in no orbital, as between the atoms. Most metals' empty p shells aren't projected on, so their neighbours' counts and shares take in part of that weight.", "The d shell of Sc is wide enough to take in part of the neighbours' states, so its weight in the filled states and at the Fermi level can be too high.", "These states are calculated without spin–orbit coupling, which would split Pt 5d."], "structure": {"cell": {"a": 3.683, "b": 3.921, "c": 4.069}, "sites": [["Sc", "1a", 0, 0, 0], ["Rh", "1f", 0.5, 0.5, 0], ["Pt", "1d", 0.5, 0, 0.5], ["Cu", "1g", 0, 0.5, 0.5]], "relaxed_in": "r²SCAN", "starting_structure": "a calculated one from the Alexandria database"}, "values": {"filled_shells": {"Sc 3d": {"electrons_per_atom": 1.9, "centre_eV": -2.72, "lower_mark_eV": -4.9, "upper_mark_eV": -0.6}, "Rh 4d": {"electrons_per_atom": 8.5, "centre_eV": -2.06, "lower_mark_eV": -4.4, "upper_mark_eV": -0.5}, "Pt 5d": {"electrons_per_atom": 9.0, "centre_eV": -3.3, "lower_mark_eV": -4.8, "upper_mark_eV": -1.1}, "Cu 3d": {"electrons_per_atom": 9.7, "centre_eV": -2.53, "lower_mark_eV": -4.0, "upper_mark_eV": -1.2}}, "states_at_the_fermi_level_per_eV_per_atom": 0.5, "mean_states_per_eV_per_atom_in_ranges_from_the_fermi_level": {"−1.5 to 0 eV": 1.14, "−0.3 to 0 eV": 0.9, "0 to 0.3 eV": 0.39, "0 to 1.5 eV": 0.2}, "shares_at_the_fermi_level_percent": {"Rh 4d": 35, "Sc 3d": 16, "Pt 5d": 14, "Cu 3d": 8, "the rest": 27}, "states_at_the_fermi_level_per_eV_per_atom_of_its_element": {"Sc 3d": 0.33, "Rh 4d": 0.7, "Pt 5d": 0.27, "Cu 3d": 0.16}}, "ground_state": {"method": "r²SCAN", "program": "our DFT code", "energy_above_hull_meV_per_atom": 0, "magnetic_order": "none"}, "notes_on_the_results": {"notes": ["Within 1.5 eV of the Fermi level the density of states, per eV and atom and averaged over about 0.1 eV, is highest (1.70) at the lower end of that range. Within 1.5 eV of the Fermi level it is lowest (0.10) at +1.05 eV."]}, "run_times": {"this_property": ["Our DFT code, r²SCAN single point with density of states (4 atoms, 810 k-points, 4,896-point k-mesh for the density of states): 40 s on 4 vCPUs (AMD EPYC)."]}}